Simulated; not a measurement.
{"formula": "CaCO3", "space_group": "R-3c", "property": "core-level binding energy in X-ray photoemission", "of": {"line": "O 1s"}, "method": {"name": "HSE06 without the valence electrons' spin–orbit coupling, with a core electron taken out of one atom in a supercell of 80 atoms, and the valence electrons relaxed (ΔSCF)", "program": "dft", "known_error": "In our tests without moments, this calculation in HSE06 missed 25 measured lines of B to Ti by 0.45 eV on average, mostly on the low side."}, "notes": ["The hole leaves the supercell charged. The DFT code adds 0.77 eV for its periodic images, with the electrons' permittivity of 2.3 to 2.8 that it gives in r²SCAN.", "Counted from the valence band's top, an energy tells as much of that top as of the atom's charge, and a spectrum that is counted from the Fermi level would lie higher.", "The energies are the calculation's own, with no measured line to set their scale. In the supercell, the DFT code's search for a lower state of the electrons was off. Satellites, vibrations and surfaces are left out.", "The remaining notes are on the crystal's structure and ground state.", "The gap in r²SCAN is typically 20 to 30% too narrow, by our tests."], "values": {"binding_energy_from_the_valence_band_top_eV": 528.35, "counted_from": "the valence band's top"}, "structure": {"cell": {"a": 5.003, "c": 16.97}, "sites": [["Ca", "6b", 0, 0, 0], ["C", "6a", 0, 0, 0.25], ["O", "18e", 0.2571, 0, 0.25]], "relaxed_in": "r²SCAN", "starting_structure": "a measured one from the Crystallography Open Database"}, "ground_state": {"method": "r²SCAN", "program": "dft", "energy_above_hull_meV_per_atom": 0, "magnetic_order": "none"}, "notes_on_the_results": {"notes": ["The same calculation in plain r²SCAN gives 529.96 eV. Part of that difference is the core's own, and alike in all of the element's crystals."]}, "run_times": {"this_property": ["HSE06 single point (10 atoms, 32 k-points): 7 s on 16 vCPUs (AMD EPYC).", "r²SCAN DFPT permittivity and Born charges with their ground state (10 atoms, 108 k-points): 27 s on 16 vCPUs (AMD EPYC).", "pydefect, image-charge correction: 2 s on 4 vCPUs (AMD EPYC).", "HSE06 ΔSCF core-level binding energy from a ground state and a spin-polarised core-hole run (80 atoms, 4 k-points): 11 min on 16 vCPUs (AMD EPYC).", "r²SCAN single point (10 atoms, 32 k-points): 3 s on 4 vCPUs (Intel Xeon).", "r²SCAN ΔSCF core-level binding energy from a ground state and a spin-polarised core-hole run (80 atoms, 4 k-points): 67 s on 16 vCPUs (AMD EPYC).", "Together these used 3.3 vCPU-hours."]}}